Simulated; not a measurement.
{"formula": "BaMgPtAg", "space_group": "R3m", "property": "plasma frequency and Fermi velocity", "method": {"name": "r²SCAN", "program": "The DFT code and BoltzTraP2 26.3.1", "known_error": "In our tests on 28 metals, its plasma frequencies missed the measured ones by 13% in the median and were mostly too high, most of all in the magnets Fe and FeSn, at 1.7 and 2.6 times the measured."}, "notes": ["BoltzTraP2 interpolated the bands from 208 irreducible k-points. The sums over the Fermi surface are at 300 K, without spin–orbit coupling. The plasma frequency is Drude's, unscreened. All electrons are taken to have one mean free path λ, which isn't calculated. Correlations that make electrons heavier are left out."], "values": {"plasma_frequency_eV": 3.85, "rms_fermi_velocity_1e5_m_per_s": 6.98, "resistivity_times_mean_free_path_1e-16_ohm_m2": 25.0, "lowest_plasma_frequency_eV": 2.71, "highest_plasma_frequency_eV": 4.31, "resistivity_times_mean_free_path_along_best_axis_1e-16_ohm_m2": 21.5, "resistivity_times_mean_free_path_along_worst_axis_1e-16_ohm_m2": 37.2}, "structure": {"cell": {"a": 4.642, "c": 16.844}, "sites": [["Ba", "3a", 0, 0, 0], ["Mg", "3a", 0, 0, 0.4882], ["Pt", "3a", 0, 0, 0.8008], ["Ag", "3a", 0, 0, 0.198]], "relaxed_in": "r²SCAN", "starting_structure": "a calculated one from the Alexandria database"}, "ground_state": {"method": "r²SCAN", "program": "dft", "energy_above_hull_meV_per_atom": 62, "magnetic_order": "none"}, "notes_on_the_results": {"notes": ["The plasma frequency is 4.31 eV in the ab plane and 2.71 along c, with a root mean square of 3.85. On their own k-mesh, these sums have 0.30 states per eV and atom at the Fermi level.", "The resistivity times λ is 21.5 × 10⁻¹⁶ Ω m² in the ab plane and 37.2 along c, with a harmonic mean of 25.0."]}, "run_times": {"this_property": ["r²SCAN single point with band energies, 3 runs (4 atoms, 500 k-points): from 16 s (bands at 208 k-points) to 31 s (bands at 320 k-points) on 4 vCPUs (AMD EPYC), summing to 66 s.", "BoltzTraP2, band interpolation and Boltzmann transport, 2 runs (4 atoms, 3 bands): 7 s (80 irreducible k-points) and 8 s (208 irreducible k-points) on 4 vCPUs (Intel Xeon).", "Together these used 5.4 vCPU-minutes."]}}